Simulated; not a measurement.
{"reaction": "TeH → Te + H", "what": "Loss of H from tellurium monohydride as a radical, in the gas", "about": "Each species is calculated as one uncharged molecule in vacuum, in its lowest form found, whatever its form in a real solid, liquid or vapour. Molecules are chosen to fill series, and some have never been made.", "series": ["Loss of H from MH as a radical, in the gas", "Loss of X from TeX as a radical, in the gas"], "method": {"program": "The DFT code, in Gaussian basis sets, with all electrons and scalar relativity (X2C).", "structures": "Shapes, conformers and spins were searched with the learned potential OrbMol-v2. The lowest few of each spin were then relaxed in PBE0-D3(BJ), which also gave the harmonic vibrations. That used x2c-TZVPPall on C and H, and the energies' basis on other atoms.", "energies": "Single points on those structures, each with a search for lower electronic states, in x2c-TZVPPall (quadruple zeta from K on) with added diffuse functions, and with no counterpoise correction. Open shells are unrestricted, and so is a singlet where that lowers it. Each species has the spin that is lowest in ωB97M-V, which is the main method. ωB97M(2) is a double hybrid.", "CCSD(T)": "On restricted Hartree–Fock orbitals, in x2c-TZVPPall, plus MP2's change on going to x2c-QZVPPall with added diffuse functions. Hf to Hg instead have cc-pwCVTZ-PP and cc-pwCVQZ-PP, with core potentials. The valence is correlated, with any shells just under it, and the rest is frozen. It isn't extrapolated to a complete basis.", "thermal_terms": "An ideal gas at 1 bar, of rigid rotors with PBE0-D3(BJ)'s unscaled harmonic vibrations. The entropy of modes under about 100 cm⁻¹ is damped by Grimme's formula. Only one conformer counts, so entropies and free energies of floppy molecules are rough. All the methods share these terms, and the spin–orbit shift.", "charges_and_bond_orders": "Intrinsic charges and spin populations come from the DFT code's own form of intrinsic atomic orbitals, and bond orders are Wiberg–Mayer indices in similar orbitals.", "spin_orbit_coupling": "Only degenerate radicals' first-order lowering is counted, from their PBE0 orbitals, or for a free atom from the DFT code's built-in PBE atom."}, "check_against_measurements": "On 36 measured main-group bond enthalpies (nearly all to H, halogens or alkyls, and none of them to Ga or In), ωB97M-V is off by a mean of 10 kJ/mol (3.1%), and passes the marks that were set beforehand. Its changes between like molecules are 18% off, and 40 of the 40 clear ones have the right sign. The other methods' mean errors are PBE0-D3(BJ) 4.7% on 39, r²SCAN-D4 5.4% on 39, ωB97M(2) 3.3%, CCSD(T) 3.3% on 38. Cases that the two ωB97M functionals were probably fitted to don't count for those.", "check_of_the_search": "Of 139 random reactions that were searched again, with 2.5 times the effort and other random starts, 0 of 263 species and 2 of 32 saddles came out over 4 kJ/mol lower. The largest fall in a barrier was 41 kJ/mol (13%). The reaction enthalpies moved by a mean of 0.1 kJ/mol (0.04%). That leaves out 1 whose repeat hadn't ended.", "doubts": ["TeH has a degenerate ground state, whose spin–orbit lowering (about 22 kJ/mol to first order) is treated only roughly, and may be missed in part or wholly. Every method shares that error.", "Te has a degenerate ground state, whose spin–orbit lowering (about 27 kJ/mol to first order) is treated only roughly, and may be missed in part or wholly. Every method shares that error."], "products_less_reactants": {"enthalpy_at_298_K_kJ_per_mol": {"ωB97M-V": 272.9, "PBE0-D3(BJ)": 270.8, "r²SCAN-D4": 274.4, "ωB97M(2)": 274.5, "CCSD(T)": 272.6}, "agreement": "The 5 values agree on its sign. They span 4 kJ/mol, or 1% of ωB97M-V's.", "its_parts_kJ_per_mol": {"ωB97M-V electronic energy": 286.5, "spin–orbit shift": -4.4, "PBE0-D3(BJ) zero-point energy": -12.9, "heating to 298 K": 3.7}, "PBE0-D3(BJ)_entropy_at_298_K_J_per_mol_K": 85, "ωB97M-V_Gibbs_energy_at_1_bar_kJ_per_mol": {"298 K": 248, "500 K": 230, "700 K": 211}, "D3(BJ)_dispersion's_part_of_PBE0's_value_kJ_per_mol": 1.1}, "the_broken_bond_in_PBE0-D3(BJ)": {"ligand": "H", "distances_Å": {"Te–H": 1.659}, "bond_order": 1.0, "relaxed_force_constant_N_per_m": 273, "ligand's_intrinsic_charge_e": 0.0, "ligand's_Bader_charge_e": -0.21, "electronic_energy_to_part_the_unrelaxed_fragments_kJ_per_mol": 284, "their_relaxation_afterwards_kJ_per_mol": {"the rest": 0, "the ligand": 0}}, "ceilings_on_the_rate": {"method": "A rough ceiling, as no path was searched: the equilibrium constant, times the rate at which the two products would rejoin if every collision of hard spheres 5 Å across did so, and at most kT/h. A barrier to rejoining, a change of spin or the need to line up makes the real rate lower, perhaps by powers of ten. It's the forward rate alone, in the high-pressure limit, so a small molecule at a reactor's pressure can be far slower, and a surface far faster. The rates aren't checked against measurements, and an error of 10 kJ/mol changes one 8-fold at 300 °C. The methods share their entropies, whose error can be tenfold too, and isn't in the spread.", "200 °C": {"log10_of_the_rate_per_s": {"ωB97M-V": -15.1, "PBE0-D3(BJ)": -14.8, "r²SCAN-D4": -15.2, "ωB97M(2)": -15.2, "CCSD(T)": -15.0}, "spread_across_methods_in_powers_of_ten": 0.4, "in_ωB97M-V": {"set_by": "the products' parting", "ΔH_kJ_per_mol": 275, "log10_of_the_prefactor_of_exp(−ΔH/RT)_per_s": 15.3}}, "300 °C": {"log10_of_the_rate_per_s": {"ωB97M-V": -9.8, "PBE0-D3(BJ)": -9.6, "r²SCAN-D4": -9.9, "ωB97M(2)": -9.9, "CCSD(T)": -9.8}, "spread_across_methods_in_powers_of_ten": 0.3, "in_ωB97M-V": {"set_by": "the products' parting", "ΔH_kJ_per_mol": 276, "log10_of_the_prefactor_of_exp(−ΔH/RT)_per_s": 15.4}}, "400 °C": {"log10_of_the_rate_per_s": {"ωB97M-V": -6.1, "PBE0-D3(BJ)": -5.9, "r²SCAN-D4": -6.2, "ωB97M(2)": -6.2, "CCSD(T)": -6.1}, "spread_across_methods_in_powers_of_ten": 0.3, "in_ωB97M-V": {"set_by": "the products' parting", "ΔH_kJ_per_mol": 277, "log10_of_the_prefactor_of_exp(−ΔH/RT)_per_s": 15.4}}}, "species": [{"species": "TeH", "name": "tellurium monohydride", "formula": "HTe", "spin": "doublet", "⟨S²⟩_in_ωB97M-V": 0.753, "starts_relaxed": {"by the learned potential": 8, "by DFT, until clearly higher": 1}, "in_PBE0-D3(BJ)": {"bonds_to_the_centre": [{"ligand": "H", "count": 1, "distances_Å": {"Te–H": 1.659}, "bond_order": 1.0, "relaxed_force_constant_N_per_m": 273, "ligand's_intrinsic_charge_e": 0.0}], "centre's_charge_e": {"intrinsic": 0.0, "Bader": 0.21}, "centre's_intrinsic_spin_population": 1.03, "dipole_moment_D": 0.15, "highest_filled_level_eV": -6.45, "orbital_gap_eV": 2.22, "zero_point_energy_kJ_per_mol": 12.9, "entropy_at_298_K_J_per_mol_K": 213, "strongest_harmonic_infrared_bands_[cm⁻¹,km/mol]": [[2153, 36]], "atoms_Å": "Te 0.000 0.000 0.000; H -0.089 0.366 1.616"}}, {"species": "Te", "name": "tellurium atom", "formula": "Te", "spin": "triplet", "⟨S²⟩_in_ωB97M-V": 2.003, "spins_tried": ["singlet", "triplet"], "electronic_energies_of_other_low_spins_over_this_one_kJ_per_mol": {"broken-symmetry singlet (a mixture of spins, with ⟨S²⟩ = 1.01 in ωB97M-V)": {"ωB97M-V": 29.7, "PBE0-D3(BJ)": 32.4, "r²SCAN-D4": 31.2, "ωB97M(2)": 35.5}}, "in_PBE0-D3(BJ)": {"centre's_intrinsic_spin_population": 2.0, "dipole_moment_D": 0.0, "highest_filled_level_eV": -6.29, "orbital_gap_eV": 2.26, "zero_point_energy_kJ_per_mol": 0.0, "entropy_at_298_K_J_per_mol_K": 183, "atoms_Å": "Te 0.000 0.000 0.000"}}, {"species": "H", "name": "hydrogen atom", "formula": "H", "smiles": "[H]", "spin": "doublet", "⟨S²⟩_in_ωB97M-V": 0.75}], "run_times": ["search over shapes, conformers and spins, with the learned potential OrbMol-v2 (2 atoms): 10 s on 4 vCPUs (AMD EPYC).", "PBE0-D3(BJ) relaxations and vibrations, in the DFT code, 3 runs (1 to 2 atoms): 4 to 31 s each on 4 vCPUs (AMD EPYC, Intel Xeon).", "single points in four functionals, with PBE0's charges and bond orders, in the DFT code, 4 runs (1 to 2 atoms): 7 to 26 s each on 4 vCPUs (AMD EPYC, Intel Xeon).", "PBE0 single points without and with spin–orbit coupling, in the DFT code, 3 runs (1 to 2 atoms): 3 to 10 s each on 4 vCPUs (AMD EPYC).", "CCSD(T) in a triple-zeta basis, and MP2 in a quadruple-zeta one, in the DFT code, 3 runs (1 to 2 atoms): 2 to 10 s each on 4 vCPUs (AMD EPYC).", "PBE0-D3(BJ) single points of the two unrelaxed fragments, in the DFT code (1 atoms): 4 s on 4 vCPUs (AMD EPYC)."]}